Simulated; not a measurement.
{"formula": "EuCo2Si2", "space_group": "I4/mmm", "property": "electric field gradients and quadrupole couplings", "method": {"name": "r²SCAN", "program": "dft", "known_error": "In our tests on 74 crystals, none a known magnet or with a U, 83 quadrupole couplings lay typically 10% from the measured ones, but small ones can be far off, and in four salts with nearly degenerate d orbitals Fe's Mössbauer splittings were mostly 1.6 to 3 times too large."}, "notes": ["The gradients are for atoms at rest. Vzz is the tensor's principal value of largest size. A coupling is the size of eQVzz/h, for the isotope's tabulated quadrupole moment Q (Stone, IAEA, INDC(NDS)-0833, 2021).", "Spin–orbit coupling is left out, which can move the gradients at and beside Eu. In our tests it moved some heavy elements' by next to nothing, and Bi's in Bi₂Se₃ by over half.", "We haven't compared a gradient at Eu with measurement, so the known error doesn't cover it.", "The gradients are those of the magnetic state, whose order, uneven filling of the orbitals or slight distortion can give a site a gradient or an asymmetry that the structure's symmetry forbids. Where it makes a site's atoms differ, the largest is given. An NQR line leaves out the hyperfine field of that order, which would split it.", "The remaining notes are on the crystal's structure and ground state.", "r²SCAN puts Eu's filled 4f levels too high, which narrows the gap of a compound of divalent Eu or closes it, and its volume can be 5% too small. It also binds trivalent Eu too weakly, by about 0.6 eV for each Eu atom beyond its usual error, in our test against measurement.", "r²SCAN can choose the wrong magnetic order in a metal."], "caution": "Some of these results are doubtful; see the notes after them.", "values": {"sites": {"Eu": {"Vzz_1e21_V_per_m2": -8.6, "asymmetry": 0.0, "isotope": "151Eu", "quadrupole_coupling_size_MHz": 188, "highest_NQR_line_MHz": 56.3}, "Co": {"Vzz_1e21_V_per_m2": -3.42, "asymmetry": 0.0, "Vzz_axis": "along c", "isotope": "59Co", "quadrupole_coupling_size_MHz": 34.7, "highest_NQR_line_MHz": 7.44}, "Si": {"Vzz_1e21_V_per_m2": 2.94, "asymmetry": 0.0}}}, "structure": {"cell": {"a": 3.89, "c": 10.087}, "sites": [["Eu", "2a", 0, 0, 0], ["Co", "4d", 0, 0.5, 0.25], ["Si", "4e", 0, 0, 0.3636]], "relaxed_in": "r²SCAN", "starting_structure": "a calculated one from the Materials Project"}, "ground_state": {"method": "r²SCAN", "program": "dft", "energy_above_hull_meV_per_atom": 0, "magnetic_order": "ferromagnetic", "kind_of_order_is_decided_in_this_method": false}, "notes_on_the_results": {"notes": ["By Löwdin's projections, Co's d orbitals hold 7.99 electrons, and dxy + dx²−y² − (dxz + dyz)/2 − dz² is −0.16, with z along the axis of Vzz. These counts move charge from anions to cations, so they compare only between sites with like neighbours, and to about 0.03 electron. A positive imbalance makes Vzz more positive, but uneven p orbitals, which aren't counted, often outweigh it.", "At Eu and Si, a coarser mesh of k-points may change the gradient by up to a quarter, or by 0.04 × 10²¹ V/m² where it is small.", "The remaining notes are on the crystal's structure and ground state.", "The magnetic order is undecided, since the lowest states are too close to rank with confidence."]}, "run_times": {"this_property": ["r²SCAN single point with electric field gradients, 2 runs (5 atoms, spin-polarised): 27 s (3,087 k-points) and 39 s (5,400 k-points) on 16 vCPUs (AMD EPYC).", "r²SCAN single point (5 atoms, 1,200 k-points, spin-polarised): 23 s on 4 vCPUs (AMD EPYC).", "Together these used 19 vCPU-minutes."]}}